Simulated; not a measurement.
{"formula": "C14H11NO3", "space_group": "P2_1", "property": "band gap", "method": {"name": "HSE06, without phonons or spin–orbit coupling, but for the values that name the coupling", "program": "dft", "known_error": ""}, "notes": ["Coordinates of k are in the reciprocal axes of the conventional cell."], "values": {"band_gap_eV": 3.61, "gap_type": "direct", "valence_top_at": "Γ", "conduction_bottom_at": "Γ", "least_direct_gap_eV": 3.61, "band_gap_with_spin_orbit_eV": 3.61}, "structure": {"cell": {"a": 8.48, "b": 6.042, "c": 11.259, "beta": 94.14}, "sites": [["C", "2a", 0.036, 0, 0.1968], ["C", "2a", 0.0815, 0.6289, 0.1283], ["C", "2a", 0.0803, 0.0903, 0.8819], ["C", "2a", 0.1261, 0.463, 0.8135], ["C", "2a", 0.1398, 0.8332, 0.1682], ["C", "2a", 0.1836, 0.2577, 0.8529], ["C", "2a", 0.1887, 0.9409, 0.5022], ["C", "2a", 0.2484, 0.7324, 0.4771], ["C", "2a", 0.2509, 0.0599, 0.6001], ["C", "2a", 0.3559, 0.2174, 0.8622], ["C", "2a", 0.3717, 0.6432, 0.55], ["C", "2a", 0.3742, 0.9699, 0.674], ["C", "2a", 0.4346, 0.7621, 0.6479], ["C", "2a", 0.4464, 0.0825, 0.7805], ["H", "2a", 0.0814, 0.16, 0.2265], ["H", "2a", 0.093, 0.0108, 0.445], ["H", "2a", 0.1265, 0.9319, 0.9136], ["H", "2a", 0.1616, 0.4997, 0.1037], ["H", "2a", 0.2082, 0.5909, 0.7905], ["H", "2a", 0.1989, 0.641, 0.4002], ["H", "2a", 0.2051, 0.2226, 0.6187], ["H", "2a", 0.2659, 0.8633, 0.1754], ["H", "2a", 0.4196, 0.4818, 0.5311], ["H", "2a", 0.4462, 0.5073, 0.1797], ["H", "2a", 0.47, 0.1926, 0.2946], ["O", "2a", 0.3404, 0.2102, 0.0702], ["O", "2a", 0.4257, 0.7203, -0.0048], ["O", "2a", 0.4515, 0.322, 0.7846], ["N", "2a", 0.4299, 0.2175, 0.9903]], "relaxed_in": "r²SCAN+rVV10", "starting_structure": "a measured one from the Crystallography Open Database"}, "ground_state": {"method": "r²SCAN+rVV10", "program": "dft", "energy_above_hull_meV_per_atom": 359, "band_gap_eV": 2.68, "magnetic_order": "none"}, "notes_on_the_results": {"notes": ["The conduction bands are as low at the zone-boundary point k = (0.5, 0, 0), to within 0.01 eV.", "Spin–orbit coupling doesn't change the gap in r²SCAN on this structure, and so is taken not to change HSE06's.", "The remaining notes are on the crystal's structure and ground state.", "Its volume ends 6% smaller than in the measured structure from which it began. The calculation leaves out thermal and zero-point expansion."]}, "run_times": {"this_property": ["HSE06 single point with band energies (58 atoms, 18 k-points, bands at 6 k-points): 35 s on 32 vCPUs (Intel Xeon).", "r²SCAN single point, 2 runs (58 atoms): 11 s (18 k-points) and 13 s (72 k-points) on 16 vCPUs.", "r²SCAN single point with band energies, 2 runs (58 atoms, 18 k-points): 12 s (bands at 10 k-points) and 20 s (bands at 55 k-points) on 16 vCPUs.", "r²SCAN+SOC single point with band energies (58 atoms, 18 k-points, with a search for the band edges over many further k-points): 3.8 min on 16 vCPUs (Intel Xeon).", "Together these used 94 vCPU-minutes.", "Of these, the runs added for a study of the band edges with spin–orbit coupling (methods run: r²SCAN, r²SCAN+SOC) used 75 vCPU-minutes.", "A calculation may also rest on runs that weren't added for it."]}}